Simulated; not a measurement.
{"formula": "La3Rh2Zn2Si4", "space_group": "Immm", "property": "plasma frequency and Fermi velocity", "method": {"name": "r²SCAN", "program": "The DFT code and BoltzTraP2 26.3.1", "known_error": "In our tests on 28 metals, its plasma frequencies missed the measured ones by 13% in the median and were mostly too high, most of all in the magnets Fe and FeSn, at 1.7 and 2.6 times the measured."}, "notes": ["BoltzTraP2 interpolated the bands from 2932 irreducible k-points. The sums over the Fermi surface are at 300 K, without spin–orbit coupling. The plasma frequency is Drude's, unscreened. All electrons are taken to have one mean free path λ, which isn't calculated. Correlations that make electrons heavier are left out.", "These are the figures of the magnetic order that is given, and can change much with that order."], "caution": "The crystal's structure or ground state is in some doubt; see the notes after the results.", "values": {"plasma_frequency_eV": 3.03, "rms_fermi_velocity_1e5_m_per_s": 3.76, "resistivity_times_mean_free_path_1e-16_ohm_m2": 22.0, "lowest_plasma_frequency_eV": 2.65, "highest_plasma_frequency_eV": 3.37, "resistivity_times_mean_free_path_along_best_axis_1e-16_ohm_m2": 17.7, "resistivity_times_mean_free_path_along_worst_axis_1e-16_ohm_m2": 25.0, "spin_polarisation_of_current_percent": 7}, "structure": {"cell": {"a": 4.154, "b": 4.255, "c": 24.821}, "sites": [["La", "2a", 0, 0, 0], ["La", "4j", 0.5, 0, 0.1484], ["Rh", "4i", 0, 0, 0.2497], ["Zn", "4j", 0.5, 0, 0.4023], ["Si", "4i", 0, 0, 0.4518], ["Si", "4j", 0.5, 0, 0.2999]], "relaxed_in": "r²SCAN", "starting_structure": "a calculated one from the Open Quantum Materials Database"}, "ground_state": {"method": "r²SCAN", "program": "dft", "energy_above_hull_meV_per_atom": 22, "magnetic_order": "ferromagnetic", "kind_of_order_is_decided_in_this_method": false}, "notes_on_the_results": {"notes": ["The plasma frequency is 3.37 eV along a, 3.03 along c and 2.65 along b, with a root mean square of 3.03.", "The resistivity times λ is 17.7 × 10⁻¹⁶ Ω m² along a, 25.0 along b and 25.0 along c, with a harmonic mean of 22.0.", "The mean plasma frequency is 2.22 eV for the majority spin and 2.06 eV for the minority spin, which add in squares. In these sums the two spins have 0.26 and 0.23 states per eV and atom, with root-mean-square velocities of 3.79 and 3.74 × 10⁵ m/s. With one relaxation time, the current's spin polarisation is 7%, in favour of the majority spin.", "The remaining notes are on the crystal's structure and ground state.", "DFT often gives a metal weak moments that the real one lacks, so this one's may not be real."]}, "run_times": {"this_property": ["r²SCAN single point with band energies, 13 runs (11 atoms, 400 k-points, spin-polarised): from 22 s (bands at 82 k-points) to 64 s (bands at 733 k-points) on 16 vCPUs (AMD EPYC), summing to 9.8 min.", "BoltzTraP2, band interpolation and Boltzmann transport, 5 runs (11 atoms, 14 bands): from 3 s (82 irreducible k-points) to 67 s (2,932 irreducible k-points) on 4 vCPUs (AMD EPYC), summing to 89 s.", "Together these used 2.7 vCPU-hours."]}}